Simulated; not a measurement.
{"formula": "Y5In2Ga", "space_group": "Pbam", "property": "Bader charges", "method": {"name": "r²SCAN, with Bader's analysis of the density", "program": "our DFT code", "known_error": "In our tests on over 100 crystals, our DFT code's and VASP's mean charges of an element differed by 0.01 e in the median, and by about 0.3 e at most, in perchlorates, where our DFT code's match a calculation with all the electrons."}, "notes": ["A Bader charge is not an oxidation state: in a salt it's usually smaller, and in an alloy it also counts how the atoms share the space.", "Our own script averages the atoms' charges, and gives any maximum of the density on a bond between two like atoms of a non-metal or metalloid to those atoms.", "Electrons between the atoms, as in an electride, count as an atom's unless the density has a maximum there."], "structure": {"cell": {"a": 6.883, "b": 12.847, "c": 4.997}, "sites": [["Y", "2a", 0, 0, 0], ["Y", "4g", 0.1344, 0.2797, 0], ["Y", "4h", 0.1676, 0.5923, 0.5], ["In", "4h", 0.1115, 0.8434, 0.5], ["Ga", "2c", 0, 0.5, 0]], "relaxed_in": "r²SCAN", "starting_structure": "a calculated one from the Alexandria database"}, "values": {"mean_charges_e": {"Y": 1.35, "In": -2.17, "Ga": -2.4}, "mean_basin_volumes_Å3": {"Y": 19.8, "In": 41.8, "Ga": 38.1}}, "ground_state": {"method": "r²SCAN", "program": "our DFT code", "energy_above_hull_meV_per_atom": 41, "magnetic_order": "none"}, "run_times": {"this_property": ["Our DFT code, r²SCAN single point with Bader charges (16 atoms, 210 k-points): 18 s on 16 vCPUs (AMD EPYC)."]}}